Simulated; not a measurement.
{"series": "Responses to fields and strains: ZrO2 with 2 X on cation sites and 1 anion vacancy, in a cell of 32 formula units, as a (111) film at -3% strain", "what_changes": "the element X", "about": "These values are gathered from the members' own records, and the series may have further members that aren't given here. A pair of members is compared in the methods that have both. The methods disagree on it if two put it in opposite orders, each by more than any stated margin, and it's otherwise too close to tell if one is within that margin. Signs are counted likewise. A percentage is null where the mean size is within the margin. Agreement between methods doesn't show that they're right.", "quantities": [{"quantity": "the polar phase's static permittivity normal to the film", "methods_and_checks": ["DFT, for one domain at 0 K, from structures that the learned potential PET-MAD proposed. Each functional has its own relaxations. Against measurements, the static permittivity of stress-free cells in r²SCAN+rVV10 had errors of −31 to +145% (8 values) in HfO2 and its alloys and −11 to +27% (6 values) in ZrO2 and its alloys."], "members": [{"member": "Al", "note": "No value in r²SCAN+rVV10. It relaxed to a structure nearer to the tetragonal phase."}, {"member": "Y", "r²SCAN+rVV10": 26.0, "r²SCAN": 27.0, "PBEsol": 27.5}, {"member": "La", "r²SCAN+rVV10": 30.7, "r²SCAN": 34.1}, {"member": "Gd", "note": "No value in r²SCAN+rVV10. It relaxed to a structure nearer to the tetragonal phase."}, {"member": "Ga", "note": "No value in r²SCAN+rVV10. It relaxed to a structure nearer to the tetragonal phase."}, {"member": "Sc", "r²SCAN+rVV10": 24.8, "r²SCAN": 25.5, "PBEsol": 26.1, "LDA": 24.7}], "agreement": {"margin": 0.3, "all methods": {"on_each_member's_sign": {"agree": 3, "disagree": 0}, "on_each_pair's_order": {"agree": 3, "disagree": 0}}, "r²SCAN against r²SCAN+rVV10": {"on_each_member's_sign": {"agree": 3, "disagree": 0}, "on_each_pair's_order": {"agree": 3, "disagree": 0}, "mean_difference": 1.7, "mean_absolute_difference_as_percent_of_the_mean_size": 6.3, "mean_absolute_difference_in_changes_between_members_as_percent_of_their_mean_size": 45.8}, "PBEsol against r²SCAN+rVV10": {"on_each_member's_sign": {"agree": 2, "disagree": 0}, "on_each_pair's_order": {"agree": 1, "disagree": 0}, "mean_difference": 1.4, "mean_absolute_difference_as_percent_of_the_mean_size": 5.5, "mean_absolute_difference_in_changes_between_members_as_percent_of_their_mean_size": 16.7}}}, {"quantity": "the polar phase's e33, in C/m²", "methods_and_checks": ["DFT, for one domain at 0 K, from structures that the learned potential PET-MAD proposed. Each functional has its own relaxations. Signs are for an axis along the polarisation, as counted from the fluorite structure. This quantity wasn't checked against measurements in HfO2 or ZrO2."], "members": [{"member": "Al", "note": "No value in r²SCAN+rVV10. It relaxed to a structure nearer to the tetragonal phase."}, {"member": "Y", "r²SCAN+rVV10": -2.88, "r²SCAN": -2.4, "PBEsol": -2.75}, {"member": "La", "r²SCAN+rVV10": -2.8, "r²SCAN": -2.3}, {"member": "Gd", "note": "No value in r²SCAN+rVV10. It relaxed to a structure nearer to the tetragonal phase."}, {"member": "Ga", "note": "No value in r²SCAN+rVV10. It relaxed to a structure nearer to the tetragonal phase."}, {"member": "Sc", "r²SCAN+rVV10": -2.47, "r²SCAN": -2.1, "PBEsol": -2.33, "LDA": -2.89}], "agreement": {"margin": 0.015, "all methods": {"on_each_member's_sign": {"agree": 3, "disagree": 0}, "on_each_pair's_order": {"agree": 3, "disagree": 0}}, "r²SCAN against r²SCAN+rVV10": {"on_each_member's_sign": {"agree": 3, "disagree": 0}, "on_each_pair's_order": {"agree": 3, "disagree": 0}, "mean_difference": 0.45, "mean_absolute_difference_as_percent_of_the_mean_size": 16.6, "mean_absolute_difference_in_changes_between_members_as_percent_of_their_mean_size": 31.7}, "PBEsol against r²SCAN+rVV10": {"on_each_member's_sign": {"agree": 2, "disagree": 0}, "on_each_pair's_order": {"agree": 1, "disagree": 0}, "mean_difference": 0.135, "mean_absolute_difference_as_percent_of_the_mean_size": 5.0, "mean_absolute_difference_in_changes_between_members_as_percent_of_their_mean_size": 2.4}}}, {"quantity": "the polar phase's d33 with its plane clamped, in pm/V", "methods_and_checks": ["DFT, for one domain at 0 K, from structures that the learned potential PET-MAD proposed. Each functional has its own relaxations. Signs are for an axis along the polarisation, as counted from the fluorite structure. This quantity wasn't checked against measurements in HfO2 or ZrO2."], "members": [{"member": "Al", "note": "No value in r²SCAN+rVV10. It relaxed to a structure nearer to the tetragonal phase."}, {"member": "Y", "r²SCAN+rVV10": -6.51, "r²SCAN": -7.07, "PBEsol": -6.51}, {"member": "La", "r²SCAN+rVV10": -12.3, "r²SCAN": -18.75}, {"member": "Gd", "note": "No value in r²SCAN+rVV10. It relaxed to a structure nearer to the tetragonal phase."}, {"member": "Ga", "note": "No value in r²SCAN+rVV10. It relaxed to a structure nearer to the tetragonal phase."}, {"member": "Sc", "r²SCAN+rVV10": -4.32, "r²SCAN": -4.5, "PBEsol": -4.24, "LDA": -4.15}], "agreement": {"margin": 0.05, "all methods": {"on_each_member's_sign": {"agree": 3, "disagree": 0}, "on_each_pair's_order": {"agree": 3, "disagree": 0}}, "r²SCAN against r²SCAN+rVV10": {"on_each_member's_sign": {"agree": 3, "disagree": 0}, "on_each_pair's_order": {"agree": 3, "disagree": 0}, "mean_difference": -2.4, "mean_absolute_difference_as_percent_of_the_mean_size": 31.1, "mean_absolute_difference_in_changes_between_members_as_percent_of_their_mean_size": 78.6}, "PBEsol against r²SCAN+rVV10": {"on_each_member's_sign": {"agree": 2, "disagree": 0}, "on_each_pair's_order": {"agree": 1, "disagree": 0}, "mean_difference": 0.04, "mean_absolute_difference_as_percent_of_the_mean_size": 0.7, "mean_absolute_difference_in_changes_between_members_as_percent_of_their_mean_size": 3.7}}}, {"quantity": "the tetragonal phase's static permittivity normal to the film, with its fourfold axis at about 55° to the film's normal", "methods_and_checks": ["DFT, for one domain at 0 K, from structures that the learned potential PET-MAD proposed. Each functional has its own relaxations. Against measurements, the static permittivity of stress-free cells in r²SCAN+rVV10 had errors of −31 to +145% (8 values) in HfO2 and its alloys and −11 to +27% (6 values) in ZrO2 and its alloys."], "members": [{"member": "Al", "note": "In r²SCAN+rVV10, r²SCAN and PBEsol the tetragonal cell has distorted with the cell's own period, and only 65 to 76% of the Hf and Zr that could have eight bonds keep them. That can halve its permittivity. The tetragonal phase's ions don't respond linearly to fields of ±1 MV/cm in r²SCAN+rVV10, so its linear values may hold only for much smaller ones.", "r²SCAN+rVV10": 42.8, "r²SCAN": 39.3, "PBEsol": 47.7, "LDA": 50.5}, {"member": "Y", "note": "In r²SCAN+rVV10, r²SCAN and PBEsol the tetragonal cell has distorted with the cell's own period, and only 19 to 69% of the Hf and Zr that could have eight bonds keep them. That can halve its permittivity. The other methods are in a less distorted form.", "r²SCAN+rVV10": 54.9, "r²SCAN": 27.6, "PBEsol": 29.8, "LDA": 36.5}, {"member": "La", "note": "In r²SCAN+rVV10, r²SCAN and PBEsol the tetragonal cell has distorted with the cell's own period, and only 19 to 23% of the Hf and Zr that could have eight bonds keep them. That can halve its permittivity. The other methods are in a less distorted form.", "r²SCAN+rVV10": 48.3, "r²SCAN": 38.8, "PBEsol": 166.1, "LDA": 50.8}, {"member": "Gd", "note": "In r²SCAN+rVV10, r²SCAN and PBEsol the tetragonal cell has distorted with the cell's own period, and only 11 to 19% of the Hf and Zr that could have eight bonds keep them. That can halve its permittivity. The other methods are in a less distorted form.", "r²SCAN+rVV10": 23.3, "r²SCAN": 21.4, "PBEsol": 21.8, "LDA": 31.5}, {"member": "Ga", "note": "In r²SCAN+rVV10, r²SCAN and PBEsol the tetragonal cell has distorted with the cell's own period, and only 19 to 69% of the Hf and Zr that could have eight bonds keep them. That can halve its permittivity.", "r²SCAN+rVV10": 37.7, "r²SCAN": 31.8, "PBEsol": 42.1, "LDA": 42.2}, {"member": "Sc", "note": "In r²SCAN+rVV10, r²SCAN and PBEsol the tetragonal cell has distorted with the cell's own period, and only 8 to 38% of the Hf and Zr that could have eight bonds keep them. That can halve its permittivity. The other methods are in a less distorted form.", "r²SCAN+rVV10": 30.3, "r²SCAN": 27.5, "PBEsol": 30.0, "LDA": 44.6}], "agreement": {"margin": 0.4, "all methods": {"on_each_member's_sign": {"agree": 6, "disagree": 0}, "on_each_pair's_order": {"agree": 9, "disagree": 6}}, "r²SCAN against r²SCAN+rVV10": {"on_each_member's_sign": {"agree": 6, "disagree": 0}, "on_each_pair's_order": {"agree": 10, "disagree": 4, "too_close_to_tell": 1}, "mean_difference": -8.48, "mean_absolute_difference_as_percent_of_the_mean_size": 21.4, "mean_absolute_difference_in_changes_between_members_as_percent_of_their_mean_size": 68.9}, "PBEsol against r²SCAN+rVV10": {"on_each_member's_sign": {"agree": 6, "disagree": 0}, "on_each_pair's_order": {"agree": 11, "disagree": 3, "too_close_to_tell": 1}, "mean_difference": 16.7, "mean_absolute_difference_as_percent_of_the_mean_size": 64.9, "mean_absolute_difference_in_changes_between_members_as_percent_of_their_mean_size": 340.1}, "LDA against r²SCAN+rVV10": {"on_each_member's_sign": {"agree": 6, "disagree": 0}, "on_each_pair's_order": {"agree": 9, "disagree": 5, "too_close_to_tell": 1}, "mean_difference": 3.13, "mean_absolute_difference_as_percent_of_the_mean_size": 23.4, "mean_absolute_difference_in_changes_between_members_as_percent_of_their_mean_size": 84.7}}}]}